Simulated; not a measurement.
{"formula": "AgCu5F12", "space_group": "P-1", "property": "altermagnetism and spin splitting", "method": {"name": "r²SCAN+U (U = 3 eV on Cu)", "program": "dft", "known_error": "Its classing of a given order agreed with a second analysis for all 137 antiferromagnets in our tests, so it is as sure as the calculated order and structure."}, "notes": ["The remaining notes are on the crystal's structure and ground state.", "r²SCAN+U can choose the wrong magnetic order, or give one to a crystal that really has none.", "Where Cu is beyond divalent, the gap and the moments can be false: r²SCAN with a U gave both to LaCuO₃, whose films are paramagnetic metals (Wang et al., arXiv:2504.07369, 2025)."], "caution": "The crystal's structure or ground state is in some doubt; see the notes after the results.", "values": {"is_altermagnet": false, "largest_spin_moment_within_a_sphere_μB": 0.8}, "structure": {"cell": {"a": 4.664, "b": 4.577, "c": 10.198, "alpha": 89.58, "beta": 82.39, "gamma": 89.53}, "sites": [["Ag", "1a", 0, 0, 0], ["Cu", "1h", 0.5, 0.5, 0.5], ["Cu", "2i", 0.0014, 1.0007, 0.6598], ["Cu", "2i", 0.4937, 0.4977, 0.1781], ["F", "2i", 0.2145, 0.8062, 0.5105], ["F", "2i", 0.2183, 0.8066, 0.1925], ["F", "2i", 0.2183, 0.7972, 0.8277], ["F", "2i", 0.2833, 0.3055, 0.3294], ["F", "2i", 0.2871, 0.3043, 0.6501], ["F", "2i", 0.306, 0.3271, 0.9803]], "relaxed_in": "r²SCAN+U (U = 3 eV on Cu)", "starting_structure": "a guess, made by putting other elements into another crystal's structure, and relaxing or resizing it with learned potentials"}, "ground_state": {"method": "r²SCAN+U", "program": "dft", "energy_above_hull_meV_per_atom": 9, "magnetic_order": "antiferromagnetic"}, "notes_on_the_results": {"notes": ["In the calculated order, spins are opposed in all of the Cu2–Cu2 pairs at 3.26 Å and in all of the Cu1–Cu3 pairs at 3.29 Å. An element's sites are numbered as they come in the structure. The real crystal's pattern can be another.", "It isn't an altermagnet, since a translation takes one spin's atoms to the other's, which makes the two spins' bands the same at every k-point. None of the orders that were searched is one.", "The remaining notes are on the crystal's structure and ground state.", "The crystal has moments on Ag, which has no U, and in our tests on such compounds the gap in r²SCAN+U was typically a third of HSE06's."]}}